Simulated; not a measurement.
{"formula": "VP3O9", "space_group": "P2_12_12_1", "property": "band gap", "method": {"name": "HSE06, without phonons or spin–orbit coupling", "program": "dft", "known_error": "In our tests on seven magnetic oxides of Ti or V, HSE06's gap was 0.9 to 2.2 eV wider than the measured one."}, "notes": ["The least direct gap is taken within one spin.", "HSE06's band edges were sought on its k-mesh, at points where the ground state's bands lie at or near their edges, and where its own levels pointed to a narrower gap. So a place that symmetry doesn't fix is usually taken from those bands, and is only rough.", "Excitations within a partly filled d shell can absorb light far below this gap.", "Coordinates of k are in the reciprocal axes of the conventional cell.", "The remaining notes are on the crystal's structure and ground state.", "r²SCAN+U can choose the wrong magnetic order, or give one to a crystal that really has none."], "caution": "The crystal's structure or ground state is in some doubt; see the notes after the results.", "structure": {"cell": {"a": 8.438, "b": 8.48, "c": 8.566}, "sites": [["V", "4a", 0.1315, 0.1421, 0.1499], ["P", "4a", 0.0325, 0.6793, 0.6896], ["P", "4a", 0.1832, 0.5121, 0.1899], ["P", "4a", 0.2013, 0.1945, 0.5504], ["O", "4a", 0.0422, 0.2244, 0.6461], ["O", "4a", 0.0947, 0.1232, 0.9164], ["O", "4a", 0.1021, 0.3725, 0.1193], ["O", "4a", 0.1012, 0.5922, 0.3227], ["O", "4a", 0.135, 0.8119, 0.6366], ["O", "4a", 0.1429, 0.5346, 0.7444], ["O", "4a", 0.1544, 0.1635, 0.3864], ["O", "4a", 0.1927, 0.917, 0.1347], ["O", "4a", 0.2185, 0.6348, 0.054]], "relaxed_in": "r²SCAN+U (U = 1 eV on V)", "starting_structure": "a calculated one from the Materials Project"}, "values": {"band_gap_eV": 3.41, "gap_type": "indirect, but nearly direct", "valence_top_at": "near k = (0, 0, 0.33)", "conduction_bottom_at": "Γ", "least_direct_gap_eV": 3.43, "least_direct_gap_at": "near k = (0, 0, 0.17)", "sizes_of_the_largest_moments_within_atomic_spheres_μB": {"V": 1.56}}, "ground_state": {"method": "r²SCAN+U", "program": "dft", "energy_above_hull_meV_per_atom": 9, "band_gap_eV": 1.7, "magnetic_order": "ferromagnetic", "kind_of_order_is_decided_in_this_method": false}, "notes_on_the_results": {"notes": ["At their nearest, the two edges' k-points lie 0.24 Å⁻¹ apart.", "Both edges belong to the majority spin.", "The remaining notes are on the crystal's structure and ground state.", "The crystal lies 9 meV per atom above another structure of this formula, a measured one (COD 1530419) in space group Cc.", "The magnetic order is undecided, since the lowest states are too close to rank with confidence.", "The gap depends on the order: in r²SCAN+U and on the same k-points, another state, with opposed spins and no net moment, has a gap that is 0.09 eV wider."]}, "run_times": {"this_property": ["HSE06 single point with band energies (52 atoms, 3×3×3 k-mesh, bands at 8 k-points, spin-polarised): 4.2 min on 32 vCPUs (Intel Xeon)."]}}